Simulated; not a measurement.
{"fragment": "Zn", "formula": "Zn", "covered_by": "Zn*, 16 in the cell, or 14.3 a nm²", "face": "Mo(110)", "about": "Part of a network of reactions for the thermal atomic layer deposition of Mo on itself. The slab was cut from the crystal at rev-vdW-DF2's lattice (a = 3.149 Å), and is 6.7 Å thick, with its lowest 50% of atoms held. In rev-vdW-DF2's tests of this slab with Cl, CO and an adatom, a finer k-mesh than the energies' moved an energy of adsorption by up to 0.03 eV (1.5%), a wider cell (where the site was the same) by 0.02 eV (0.8%), and more held layers by 0.02 eV (0.9%), where the percentages are of those energies' mean size. ", "method": "Plane-wave PAW DFT in our DFT code. rev-vdW-DF2 made the structures and vibrations, from starts that learned potentials proposed, and r²SCAN+rVV10, optB88-vdW and RPBE are single points on those structures. optB88-vdW is close kin to rev-vdW-DF2, so their agreement shows little. RPBE has no dispersion, so it binds large fragments too weakly, to the slab and to each other. A star marks what is adsorbed. Energies are electronic, with no zero-point energy unless they say so. PET-MAD ran with D3 dispersion. The slab is Mo64, with its lowest 32 atoms held, in a cell of 1.12 nm² by 25 Å, with a dipole correction. Its k-mesh is 2×2 shifted for structures and 3×3 for energies, which are extrapolated from a Gaussian smearing of 0.2 eV. Each energy had a search for lower electronic states. rev-vdW-DF2's also tested for a magnet, and the other methods have spin only where it found one. In a bond or a structure the slab's atoms are marked (s) and the layer's (l), and z is from the slab's highest atom under the layer alone. Atoms count as bonded within 1.22 times the sum of their covalent radii plus 0.1 Å, and hollows of different stacking aren't told apart. Wavenumbers are with the slab held still, so by the reduced mass the stretch of a bond to one of its atoms is too low, by up to about half where that atom is much the lighter. The layer is held still too, so the stretch of a heavy atom's bond to one of its light atoms can be several times too low. The layer serves as the surface. Its atoms stay near their places in the lowest arrangement found in which all touch the slab, and none of the slab's moves by over about 1.8 Å. Each energy is taken against that layer alone. Whatever the equation names is added to the whole layer. Whether such a layer would form, or last at a process's temperature, isn't tested here.", "the_layer_alone_in_rev-vdW-DF2": {"copies_by_their_bonds": {"Zn to 4 Mo": 16}, "contacts_of_bonding_length_between_copies": {"Zn–Zn": 32}}, "known_errors": ["Against 9 binding energies of H, O and small molecules on Ru, Rh and Ir, derived from measurements, the mean absolute error was 0.33 eV (29% of the mean size) in rev-vdW-DF2, 0.49 (43%) in r²SCAN+rVV10, 0.33 (29%) in optB88-vdW and 0.29 (25%) in RPBE. In rev-vdW-DF2, all of them were too strong. RPBE's error is mostly that of NH₃ and two alkanes, which it binds too weakly or not at all. In rev-vdW-DF2, 7 differences between them of over 0.2 eV (0.61 on average) were 25% off, and 100% had the right sign. So rev-vdW-DF2 missed our pass mark (0.2 eV and 25%, with differences under 50% off and 85% right in sign). Trends between faces are barely tested. No measured case had a halogen, a precursor or a large ligand, or was on Mo or a compound.", "That check is of clean faces. Among spectators only two values were checked, water's binding among O on Ru and CO's barrier to burning among O on Rh (with 0.44 of a layer, against the measured 0.5), and the mean absolute error was 0.18 eV (20% of the mean size) in rev-vdW-DF2, 0.33 (37%) in r²SCAN+rVV10, 0.18 (21%) in optB88-vdW and 0.27 (30%) in RPBE. These are too few for a pass.", "A lower arrangement may exist. A fragment that is no step's reactant has seldom had such a start.", "Of 161 random states and tops on covered faces, a search twice as long from another seed found one lower by over 0.1 eV for 29 (18%), by 1.12 eV at most, and only a higher one for 25. It found one for 1 of the 2 that had none.", "In 14 random cases with no spin in the narrower cells, VASP's r²SCAN+rVV10 gave the saddles' heights over their two ends within 0.008 eV of this program's on average (1.0% of their mean size), and 0.04 eV at worst."], "search": "The learned potential PET-MAD relaxed 32 starts. Another learned potential relaxed the lowest again, with more starts. DFT relaxed 5 of the proposed structures.", "reaction": "Zn(g) → Zn*", "its_energy_eV": {"covered": {"rev-vdW-DF2": -0.68, "r²SCAN+rVV10": -1.08, "optB88-vdW": -0.69, "RPBE": -0.29, "range": "0.79 eV, 115% of their mean size (0.40 eV without RPBE)", "signs": "agree"}, "clean": {"rev-vdW-DF2": -1.49, "r²SCAN+rVV10": -1.9, "optB88-vdW": -1.45, "RPBE": -1.11}}, "rise_from_the_clean_face_eV": {"rev-vdW-DF2": 0.8, "r²SCAN+rVV10": 0.82, "optB88-vdW": 0.76, "RPBE": 0.82, "range": "0.06 eV, 7% of their mean size (0.06 eV without RPBE)", "signs": "agree"}, "in_rev-vdW-DF2": {"bonded": "Zn to 4 Zn", "bonded_on_the_clean_face": "Zn to 4 Mo", "bonds_to_the_slab_Å": {"Zn1–Zn(l)": [2.52, 2.52, 2.77, 2.77]}, "bader_charge_e": 0.01, "work_function_eV": {"the_layer_alone": 4.59, "with_it": 4.41}, "wavenumbers_cm-1": "47 98 104", "structure_Å": "Zn1 0.00 0.00 3.95; Zn(l) 1.04 1.48 2.20; Zn(l) -1.04 -1.48 2.20; Zn(l) 1.77 -1.25 2.22; Zn(l) -1.77 1.25 2.22"}, "run_times": ["a search for a fragment's layers with the learned potential PET-MAD (89 atoms): 1,170 s on 16 vCPUs (AMD EPYC).", "anneals by molecular dynamics, and relaxations with a learned potential, and not DFT (80 atoms): 114 s on one shared H100.", "relaxations with a learned potential, and not DFT, 2 runs (80 to 81 atoms): 1 to 4 s each on one shared H100.", "rev-vdW-DF2 relaxation of a slab in our DFT code, 7 runs (80 to 81 atoms): 41 to 189 s each on 16 vCPUs (AMD EPYC).", "rev-vdW-DF2 single point on a slab in our DFT code, with a search for lower electronic states, 4 runs (80 to 81 atoms): 25 to 390 s each on 16 vCPUs (AMD EPYC).", "a search for a fragment's poses with the learned potential PET-MAD (81 atoms): 61 s on 16 vCPUs (AMD EPYC).", "r²SCAN+rVV10 single point on a slab in our DFT code, with a search for lower electronic states, 2 runs (80 to 81 atoms): 216 to 256 s each on 16 vCPUs (AMD EPYC).", "optB88-vdW single point on a slab in our DFT code, with a search for lower electronic states, 2 runs (80 to 81 atoms): 76 to 93 s each on 16 vCPUs (AMD EPYC).", "RPBE single point on a slab in our DFT code, with a search for lower electronic states, 2 runs (80 to 81 atoms): 56 to 75 s each on 16 vCPUs (AMD EPYC).", "rev-vdW-DF2 force constants of an adsorbate by finite differences in our DFT code (81 atoms): 153 s on 16 vCPUs (AMD EPYC)."]}